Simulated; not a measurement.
{"formula": "AcNiTcO6", "space_group": "P312", "property": "electric field gradients and quadrupole couplings", "method": {"name": "r²SCAN+U (U = 2.4 eV on Ni)", "program": "our DFT code", "known_error": "In our tests on 74 crystals, none a known magnet or with a U, 83 quadrupole couplings lay typically 10% from the measured ones, but small ones can be far off, and in four salts with nearly degenerate d orbitals Fe's Mössbauer splittings were mostly 1.6 to 3 times too large."}, "notes": ["The gradients are for atoms at rest. Vzz is the tensor's principal value of largest size. A coupling is the size of eQVzz/h, for the isotope's tabulated quadrupole moment Q (Stone, IAEA, INDC(NDS)-0833, 2021).", "The gradient at Ni is less sure than the known error says. In our repeats of gradients over 0.3 × 10²¹ V/m² that passed our other checks, our DFT code's and VASP's sizes differed by over a quarter at 17 of 48 sites of Ni and 12 of 44 of Ir, against 4% of all others.", "We haven't compared a gradient at Ac with measurement, so the known error doesn't cover it.", "The gradients are those of the magnetic state, whose order, uneven filling of the orbitals or slight distortion can give a site a gradient or an asymmetry that the structure's symmetry forbids. Where it makes a site's atoms differ, the largest is given. An NQR line leaves out the hyperfine field of that order, which would split it.", "The values leave out spin–orbit coupling.", "The remaining notes are on the crystal's structure and ground state.", "In our tests on oxides of divalent Mn or Ni, the gap in r²SCAN with a U was mostly too narrow, by up to 1.8 eV.", "r²SCAN+U can choose the wrong magnetic order, or give one to a crystal that really has none."], "caution": "The crystal's structure or ground state is in some doubt; see the notes after the results.", "structure": {"cell": {"a": 5.215, "c": 5.225}, "sites": [["Ni", "1a", 0, 0, 0], ["Ac", "1d", "1/3", "2/3", 0.5], ["Tc", "1e", "2/3", "1/3", 0], ["O", "6l", 0.3545, 0.0603, 0.7942]], "relaxed_in": "r²SCAN+U (U = 2.4 eV on Ni)", "starting_structure": "a calculated one from the Alexandria database"}, "values": {"sites": {"Ni": {"Vzz_1e21_V_per_m2": 0.154, "asymmetry": 0.0, "isotope": "61Ni", "quadrupole_coupling_size_MHz": 0.604, "highest_NQR_line_MHz": 0.302}, "Ac": {"Vzz_1e21_V_per_m2": -4.97, "asymmetry": 0.0}, "Tc": {"Vzz_1e21_V_per_m2": 0.068, "asymmetry": 0.0, "isotope": "99Tc", "quadrupole_coupling_size_MHz": 0.212, "highest_NQR_line_MHz": 0.035}, "O": {"Vzz_1e21_V_per_m2": 2.91, "asymmetry": 0.37, "Vzz_axis": "at right angles to c", "isotope": "17O", "quadrupole_coupling_size_MHz": 1.8, "highest_NQR_line_MHz": 0.526}}}, "ground_state": {"method": "r²SCAN+U", "program": "our DFT code", "energy_above_hull_meV_per_atom": 51, "magnetic_order": "ferromagnetic", "kind_of_order_is_decided_in_this_method": false}, "notes_on_the_results": {"notes": ["By Löwdin's projections, O's p orbital along the axis of Vzz holds 1.57 electrons, and the two across it 1.66 each on average. These counts move charge from anions to cations, so they compare only between sites with like neighbours, and to about 0.03 electron. In our tests an imbalance of under 0.2 electron followed the gradient poorly.", "The remaining notes are on the crystal's structure and ground state.", "The magnetic order is undecided, since the lowest states are too close to rank with confidence.", "The gap depends on the order: in r²SCAN+U and on the same k-points, another state, with opposed spins and no net moment, has a gap that is 0.11 eV wider.", "The electrons with a U may settle in several states, and this is the lowest that a search found in this cell."]}, "run_times": {"this_property": ["Our DFT code, r²SCAN+U single point with electric field gradients (9 atoms, 384 k-points, spin-polarised): 82 s on 4 vCPUs (Intel Xeon).", "Our DFT code, r²SCAN+U single point (9 atoms, 384 k-points, spin-polarised): 96 s on 4 vCPUs (Intel Xeon).", "Together these used 12 vCPU-minutes."]}}